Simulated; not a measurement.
{"formula": "ReB2", "space_group": "P6_3/mmc", "property": "sound speeds, the Debye temperature, and rough estimates of the thermal conductivity", "method": {"name": "Christoffel's equation for sound, starting from the crystal as relaxed in LDA", "program": "dft", "run_in": "LDA", "by_quantity": ["Debye temperature, longitudinal speed of sound, transverse speed of sound: LDA, from the elastic constants"], "in_general": "The elastic constants, from strained cells in the ground state's own method, give the speeds and the Debye temperature. Cahill's model gives the conductivity of a glass, and Slack's formula a rough one for the crystal, with no scattering calculated and the anharmonicity guessed from Poisson's ratio. In our test on 51 measured crystals, with r²SCAN's elastic constants, Slack's was typically off by a factor of 2.6, either way. The ground state's own program gives the stresses. Our own scripts fit the elastic constants to them, and apply the published formulas."}, "values": {"longitudinal_sound_speed_of_a_polycrystal_in_km/s": 7.64, "shear_sound_speed_of_a_polycrystal_in_km/s": 4.75, "Debye_mean_of_the_sound_speeds_in_km/s": 5.2, "highest_sound_speed_in_any_direction_in_km/s": 9.18, "lowest_sound_speed_in_any_direction_in_km/s": 4.42, "acoustic_impedance_of_a_polycrystal_in_MRayl": 99.5, "Debye_temperature_from_the_elastic_constants_in_K": 749, "least_lattice_thermal_conductivity_at_300_K_by_Cahill's_model_in_W/(m_K)": 1.62, "lattice_thermal_conductivity_at_300_K_by_Slack's_formula_in_W/(m_K)": null}, "structure": {"cell": {"a": 2.874, "c": 7.413}, "sites": [["Re", "2c", "1/3", "2/3", 0.25], ["B", "4f", "1/3", "2/3", 0.548]], "relaxed_in": "LDA", "starting_structure": "a measured one from the Crystallography Open Database"}, "notes_on_the_results": {"notes": ["Sound, from the elastic constants by the DFT code's LDA: in a polycrystal 7.64 km/s lengthwise and 4.75 in shear, from a bulk modulus of 369 GPa, a shear modulus of 294 GPa and a density of 13.02 g/cm³. Its acoustic impedance is 99.5 MRayl.", "The three waves' speeds in km/s are 7.26, 4.68 and 4.42 along a; 9.18, 4.68 and 4.68 along c. Over all directions they range from 4.42 to 9.18.", "Debye temperature: 749 K, from a mean speed of 5.20 km/s, which is over the single crystal's directions and weights the slowest waves most.", "Cahill's model gives 1.62 W/(m K) at 300 K for the conductivity that its lattice would have as a glass, which is roughly the least that it could have.", "In LDA it is a metal, whose electrons carry and scatter heat, so Slack's estimate is left out."]}, "run_times": {"this_calculation": ["LDA relaxation in a fixed cell for the elastic constants, 4 runs (6 atoms, 4,761 k-points): from 3 s (3 steps) to 28 s (4 steps) on 16 vCPUs, summing to 65 s."]}}